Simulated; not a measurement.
{"formula": "Mg4AuGa3", "space_group": "P4/mmm", "property": "electric field gradients and quadrupole couplings", "method": {"name": "r²SCAN", "program": "dft", "known_error": "These runs use's own PAW data, which differ from the ground state's."}, "notes": ["The gradients are for atoms at rest. Vzz is the tensor's principal value of largest size. A coupling is the size of eQVzz/h, for the isotope's tabulated quadrupole moment Q (Stone, IAEA, INDC(NDS)-0833, 2021). A site's number counts its element's sites in the structure's order.", "Spin–orbit coupling is left out, which can move the gradients at and beside Au. In our tests it moved some heavy elements' by next to nothing, and Bi's in Bi₂Se₃ by over half."], "caution": "Some of these results are doubtful; see the notes after them.", "values": {"sites": {"Mg": {"Vzz_1e21_V_per_m2": -0.4, "asymmetry": 0.08, "isotope": "25Mg", "quadrupole_coupling_size_MHz": 1.92, "highest_NQR_line_MHz": 0.574}, "Au": {"Vzz_1e21_V_per_m2": 2.69, "asymmetry": 0.0, "Vzz_axis": "along c", "isotope": "197Au", "quadrupole_coupling_size_MHz": 35.6, "highest_NQR_line_MHz": 17.8}, "Ga1": {"Vzz_1e21_V_per_m2": null}, "Ga2": {"Vzz_1e21_V_per_m2": -0.38, "asymmetry": 0.0, "isotope": "69Ga", "quadrupole_coupling_size_MHz": 1.58, "highest_NQR_line_MHz": 0.792}, "Ga3": {"Vzz_1e21_V_per_m2": -1.35, "asymmetry": 0.0, "isotope": "69Ga", "quadrupole_coupling_size_MHz": 5.58, "highest_NQR_line_MHz": 2.79}}}, "structure": {"cell": {"a": 4.59, "c": 6.927}, "sites": [["Mg", "4i", 0, 0.5, 0.2432], ["Au", "1a", 0, 0, 0], ["Ga", "1b", 0, 0, 0.5], ["Ga", "1c", 0.5, 0.5, 0], ["Ga", "1d", 0.5, 0.5, 0.5]], "relaxed_in": "r²SCAN", "starting_structure": "a calculated one from the Alexandria database"}, "ground_state": {"method": "r²SCAN", "program": "dft", "energy_above_hull_meV_per_atom": 48, "magnetic_order": "none"}, "notes_on_the_results": {"notes": ["In 10²¹ V/m², Vzz comes out as +0.52 (asymmetry 0.00) at Ga1. That isn't given as a value, since it changes much with the k-points.", "At Au, a coarser mesh of k-points changes the gradient by 22%.", "By Löwdin's projections in the DFT code, Au's d orbitals hold 9.76 electrons, and dxy + dx²−y² − (dxz + dyz)/2 − dz² is 0.00, with z along the axis of Vzz. These counts move charge from anions to cations, so they compare only between sites with like neighbours, and to about 0.03 electron. A positive imbalance makes Vzz more positive, but uneven p orbitals, which aren't counted, often outweigh it.", "The gradient at Au is less sure than the known error says. Those of linear gold(I) were 11 to 38% too small, and those of square-planar gold(III) up to 1.9 mm/s off, most of all where the measured one is near zero.", "At Mg, Ga2 and Ga3, a coarser mesh of k-points may change the gradient by up to a quarter, or by 0.04 × 10²¹ V/m² where it is small."]}, "run_times": {"this_property": ["r²SCAN single point with electric field gradients (8 atoms, 2,592 k-points): 47 s on 4 vCPUs (Intel Xeon).", "r²SCAN single point with electric field gradients on a coarser k-mesh as a check (8 atoms, 1,280 k-points): 17 s on 4 vCPUs (Intel Xeon).", "r²SCAN single point (8 atoms, 640 k-points): 16 s on 4 vCPUs (AMD EPYC).", "Together these used 5.3 vCPU-minutes."]}}